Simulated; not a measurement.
{"film": "amorphous In–Ga oxide (In:Ga = 2:1)", "defect": "one added H", "method": "Plane-wave PAW DFT in VASP 6.6.1, with the potentials In_d, Ga_d_GW, Zn, O and H, at 450 eV, in a periodic amorphous cell of about 72 metal atoms, made self-consistent at the one k-point (¼, ¼, ¼). Each run begins with a rough one in PBEsol, which in a charged cell gives a BRMIX warning, as it starts from neutral atoms. Every run is a single point at a structure that r²SCAN relaxed in our DFT code, in a cell that a learned potential had quenched. A defect's structure is a minimum from a search about one site. It needn't be the lowest there, nor its charge the stable one. The cell has one defect for about 100 O, and a uniform background cancels any charge. Its O are matched to the perfect film's by the least movement, which also names any vacant site, and a distance from the defect is from the nearest of that site and its H. r²SCAN and LAK are meta-GGAs, and HSE06 is a screened hybrid. A quadrupole coupling, as NMR sees it, is C_Q = eQV_zz/h, where V_zz is the largest principal value in size of the electric field gradient at the nucleus, with the atoms at rest and no spin. η is that tensor's asymmetry, from 0 to 1, and near 1 the sign of C_Q means little. Q is 2.85783 for ²H, −25.58 for ¹⁷O, 772 for ¹¹⁵In, 107 for ⁷¹Ga and 122 for ⁶⁷Zn, in mb (Pyykkö, Mol. Phys. 116, 1328, 2018), the last good to 8%. The cores are frozen, so their polarisation is left out. The atoms described are any H, any hydroxyl's O, the nearest metal to any H on metal and, where electrons are trapped, the nearby metal or pair of metals whose spheres gain most s electrons in r²SCAN. Beside an H, those must also match the metals that hold the electrons in our DFT code. If that leaves no O or no metal, the most changed one is added, which is that within 4 Å whose 1s level the defect moves most, up or down. In, Ga and Zn count as bonded to O within 2.65, 2.35 and 2.5 Å, and to H within 2.45, 2.2 and 2.25, and H to O within 1.3.", "film's_making": "The film is modelled by 8 cubic, periodic and stoichiometric cells of 180 atoms, with no surface and no hydrogen of their own. A learned potential cooled each from a melt, at 10 K/ps from 1,900 to 700 K, at no pressure. r²SCAN relaxed the cells to zero pressure, though a cube keeps a shear stress of about 1 GPa, and aged them: it put a vacancy (neutral, and +2) or a proton at each O, or a hydride beside each metal atom, relaxed, undid that and relaxed again, and kept any form that was over 0.04 eV lower with no O–O or metal–metal bond. A wider search can still find lower ones. A sputtered or ALD film isn't made so, and its structure may differ.", "known_errors": "Against PySCF's r²SCAN with all electrons in 11 small molecules, the gradients at In, Ga and Zn were on average 10 to 12% too small with the usual potentials, and 2 to 4% with semicore ones, which free the next s and p shells. With either they were about 4% too small at O, and 3% too large at H. In four cells of amorphous InGaZnO₄, semicore potentials raised In's by 10%, Ga's by 9% and Zn's by 4%. No value here is corrected for that. In five defects' cells with the usual potentials, a cutoff of 600 eV or four k-points moved an element's in r²SCAN by under 1% on average. No larger cell was tried, and no second code has repeated a film.", "lab_check": "Against seven measured couplings of Zn, Ga and O in crystalline oxides and hydroxides, r²SCAN's median miss was 20%, which misses our bar of 15%, LAK's 20% and HSE06's 18%. r²SCAN's were 20 to 26% too small at three Ga, 43% at the one Zn, and up to 17% too large at three O. With semicore potentials, which we tried afterwards, its median miss was 18%. We found none at In or H, or in a film.", "series": "Quadrupole couplings: added H atoms in amorphous In–Ga oxide (In:Ga = 2:1)", "cell": {"name": "cell 6, site 115", "atoms_with_no_defect": "In48 Ga24 O108", "side_Å": 13.28, "film's_density_g/cm³": 6.44}, "charge": "−1", "hydrogen_is": "a hydroxyl", "atoms_within_4_Å_of_the_defect_or_described_below,_by_their_numbers_in_this_cell,_xyz_in_Å": "H 180: 0.00 0.00 0.00; O 87: -0.40 0.47 -0.77; O 85: 0.86 -1.01 1.02; Ga 69: -0.04 -0.28 2.41; In 25: 1.08 -0.32 -2.25; In 40: 2.36 0.71 0.76; In 20: -2.23 -1.08 -0.79; In 17: -0.41 2.69 -0.90; O 90: 0.19 -2.20 -1.88; In 44: -0.45 -2.96 0.30; O 112: 1.49 2.63 0.12; O 95: 1.04 1.31 2.54; O 115: 2.63 0.94 -1.48; O 177: -1.82 0.12 2.62; O 143: -1.13 2.89 1.15; O 170: -3.45 0.73 -0.29; O 104: -0.04 0.96 -3.42; O 75: 3.39 -1.07 0.11; In 16: -2.85 1.58 1.61; O 178: -2.50 -0.60 -2.82; O 76: -2.12 2.40 -2.11; Ga 58: 2.79 -2.66 0.78", "about_this_form": ["In r²SCAN this form's highest filled level lies over the conduction edge or within 0.3 eV of it, so in a larger cell the band may take its electrons.", "Its H is bonded as at charge +1, and metals nearby trap the two further electrons. Except in Ga-rich films with no In, such forms nearly always lie over their site's form at +1 in HSE06, even with the Fermi level at the conduction edge."], "nuclei": [{"nucleus": "²H of atom 180", "is": "a hydroxyl's H", "neighbours_(and_how_many_O_each_metal_has)": "nearest O at 0.989 and 1.67 Å; its O has In at 2.22 Å (6 O), In at 2.24 Å (5 O), In at 2.41 Å (4 O)", "C_Q_MHz": {"r²SCAN": 0.216, "LAK": 0.214, "HSE06": 0.217}, "η": {"r²SCAN": 0.03, "LAK": 0.03, "HSE06": 0.03}}, {"nucleus": "¹⁷O of atom 87", "is": "a hydroxyl's O", "neighbours_(and_how_many_O_each_metal_has)": "In at 2.22 Å (6 O), In at 2.24 Å (5 O), In at 2.41 Å (4 O); H at 0.989 Å", "from_the_defect_Å": 0.99, "in_the_perfect_film": "Ga at 2.08 Å (5 O), In at 2.22 Å (5 O), In at 2.25 Å (5 O), In at 2.27 Å (6 O)", "moved_from_there_Å": 0.72, "in_the_perfect_film_in_r²SCAN": {"C_Q_MHz": 2.2, "η": 0.78}, "C_Q_MHz": {"r²SCAN": -4.42, "LAK": -4.79, "HSE06": -4.43}, "η": {"r²SCAN": 0.1, "LAK": 0.09, "HSE06": 0.1}}, {"nucleus": "¹¹⁵In of atom 20", "is": "a metal with a share of the trapped electrons", "neighbours": "O at 2.10, 2.15, 2.24 and 2.41 Å; nearest metal In at 2.81 Å", "from_the_defect_Å": 2.6, "in_the_perfect_film": "O at 2.06, 2.08, 2.11, 2.16 and 2.22 Å; nearest metal In at 3.16 Å", "moved_from_there_Å": 0.27, "s_electrons_gained_in_r²SCAN": 0.14, "in_the_perfect_film_in_r²SCAN": {"C_Q_MHz": -179, "η": 0.93}, "C_Q_MHz": {"r²SCAN": -321, "LAK": -334, "HSE06": -346}, "η": {"r²SCAN": 0.65, "LAK": 0.6, "HSE06": 0.62}}, {"nucleus": "¹¹⁵In of atom 44", "is": "a metal with a share of the trapped electrons", "neighbours": "O at 2.16, 2.18, 2.25, 2.39 and 2.46 Å; nearest metal In at 2.81 Å", "from_the_defect_Å": 3.01, "in_the_perfect_film": "O at 2.04, 2.06, 2.08, 2.17 and 2.45 Å; nearest metal Ga at 3.22 Å", "moved_from_there_Å": 0.42, "s_electrons_gained_in_r²SCAN": 0.07, "in_the_perfect_film_in_r²SCAN": {"C_Q_MHz": 209, "η": 0.51}, "C_Q_MHz": {"r²SCAN": -212, "LAK": -223, "HSE06": -231}, "η": {"r²SCAN": 0.73, "LAK": 0.68, "HSE06": 0.71}}], "other_atoms_within_4_Å": {"columns": "the atom (and its neighbours), its distance from the defect in Å, C_Q in MHz in the perfect film in r²SCAN, the same here in r²SCAN, LAK and HSE06, and η here in r²SCAN", "rows": ["O 85 (In2Ga, was In2Ga2) 1.67 -4.42 3.11 2.90 3.37 0.72", "Ga 69 (4 O, was 5 O) 2.43 -19.3 -22.7 -22.8 -23.8 0.39", "In 25 (5 O) 2.52 -175 190 189 201 0.39", "In 40 (6 O) 2.58 245 129 128 134 0.56", "In 17 (6 O) 2.86 244 197 196 204 0.35", "O 90 (In2Ga, was In3) 2.90 3.73 5.30 4.95 5.62 0.36", "O 112 (In4) 3.03 1.47 1.78 1.61 1.91 0.67", "O 95 (In2Ga2) 3.04 2.99 3.62 3.44 3.75 0.17", "O 115 (In4, was In3) 3.16 2.81 -2.51 -2.40 -2.62 0.20", "O 177 (In2Ga) 3.19 3.78 4.82 4.47 5.00 0.38", "O 143 (In4) 3.31 3.30 2.91 -2.77 3.02 0.98", "O 170 (In3Ga) 3.54 3.17 3.14 2.93 3.28 0.55", "O 104 (InGa2) 3.55 4.72 4.62 4.33 4.81 0.62", "O 75 (In2Ga, was In3Ga) 3.56 -2.67 4.28 3.97 4.47 0.62", "In 16 (5 O) 3.64 208 227 225 240 0.58", "O 178 (In2Ga) 3.81 4.91 4.79 4.44 5.03 0.24", "O 76 (InGa2) 3.83 4.70 4.91 4.69 5.05 0.38", "Ga 58 (4 O, was 5 O) 3.93 -10.5 -22.8 -22.9 -23.9 0.39"]}, "run_times": ["r²SCAN ground state, with core levels and field gradients, in VASP, 2 runs (180 to 181 atoms): 545 to 940 s each on 16 vCPUs (AMD EPYC, Intel Xeon).", "LAK ground state, with core levels and field gradients, in VASP (181 atoms): 771 s on 16 vCPUs (AMD EPYC).", "HSE06 ground state, with core levels and field gradients, in VASP (181 atoms): 2,715 s on 16 vCPUs (AMD EPYC)."]}